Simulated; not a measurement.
{"material": "amorphous Hf₇₄La₂₆ oxynitride with 41% N", "family": "amorphous high-κ oxides", "design": {"base": "Hf", "second": "La", "second_percent": 26, "third": null, "third_percent": 0, "fourth": null, "fourth_percent": 0, "nitrogen": 41}, "nominal_atomic_percent": {"Hf": 29.0, "La": 10.19, "N": 24.93, "O": 35.88}, "method": "One cell of this glass, which learned potentials quenched from the melt and DFT then relaxed. One cell's values scatter about the glass's. Springs kept the hot anions from pairing. So fast a quench leaves more disorder than a real glass has, and the composition may really crystallise or unmix. VASP then calculated the cells in r²SCAN+rVV10 at one k-point, without spin. A cell counts as relaxed if no force is over 0.15 eV/Å. A learned potential proposes how the ions follow a strain or a field, and directions in which it slides are pinned. That can leave one cell's modulus a fifth too high. The moduli are Voigt's averages, an upper bound. Neighbours are counted within 1.32 times the cation's usual distance to its three nearest anions, and their means are over the cations. The mean bond length averages each kind of bond's median. The formation energy is from the elements' crystals and molecules, whose runs had their own cutoff and k-meshes, with no correction. The electrons' responses are plain r²SCAN's. The spectrum is of independent electrons on a finer mesh, with the empty bands raised by HSE06's shift. Tauc's line is fitted where α is 30,000 to 200,000 per cm, and no gap is given where it ends well below the cells' lowest transitions. The index is at 633 nm, from ε∞ in a finite field, with that spectrum's dispersion.", "check_against_measurements": {"summary": "Against measurements on dense films and bulk glasses of oxides and oxynitrides, this method's mean error, and its root-mean-square error in a change, were: density 1% low and 5% (45 cases); Young's modulus 18% low and 21% (29 cases); index 1% high and 3% (34 cases); dielectric constant κ 3% low and 37% (76 cases); Tauc gap 13% low and 23% (31 cases, and 1 with no value). Over amorphous materials of all sorts, they were 1% high and 2% for 50 bond lengths, and 1% high and 13% for 53 coordination numbers. No formation energy or thermal conductivity was compared.", "properties": {"density": {"bar": "met", "least_change_taken_as_resolved": "12%"}, "Young's modulus": {"bar": "missed, with an error in a change of 21% (23% among films), against a bar of 11% and 64% for predicting no change", "least_change_taken_as_resolved": "26%"}, "refractive index": {"bar": "missed, with an error in a change of 4.1% among films, against a bar of 3.5% and 19% for predicting no change", "least_change_taken_as_resolved": "7%"}, "dielectric constant κ": {"bar": "missed, with an error in a change of 37% (45% among films), against a bar of 15% and 90% for predicting no change", "least_change_taken_as_resolved": "57%"}, "Tauc gap": {"bar": "missed, with an error in a change of 23%, against a bar of 9% and 39% for predicting no change", "least_change_taken_as_resolved": "26%"}, "mean bond length": {"bar": "missed, with an error in a change of 2.7% among films, against a bar of 2% and 22% for predicting no change", "least_change_taken_as_resolved": "4%"}, "mean coordination number": {"bar": "missed, with an error in a change of 13% (15% among films), against a bar of 10% and 69% for predicting no change", "least_change_taken_as_resolved": "17%"}}}, "atoms_in_the_cell": {"Hf": 28, "La": 10, "N": 24, "O": 35}, "density_g_per_cm3": 8.873, "youngs_modulus_gpa": 132.809, "mean_coordination": 5.895, "mean_bond_length_angstrom": 2.238, "formation_energy_ev_per_atom": -2.896, "bulk_modulus_gpa": 132.936, "shear_modulus_gpa": 49.797, "failures": [], "structure_from_the_learned_potential": {"cubic_cell_side_angstrom": 11.092, "positions_angstrom": {"Hf": [[1.976, 6.651, 10.612], [1.863, 10.6, 10.546], [5.611, 3.61, 0.622], [10.853, 6.527, 4.96], [2.075, 6.217, 7.4], [2.858, 3.836, 5.2], [4.351, 1.263, 9.755], [11.026, 8.659, 7.306], [10.615, 5.301, 1.181], [2.915, 1.777, 1.838], [9.171, 0.274, 4.9], [0.719, 0.628, 7.815], [2.452, 5.04, 2.335], [10.402, 5.943, 9.144], [10.924, 3.797, 3.896], [4.287, 10.521, 3.481], [8.83, 2.931, 9.85], [1.208, 1.036, 4.667], [3.6, 0.92, 6.656], [2.978, 8.912, 5.587], [10.255, 8.852, 10.545], [6.213, 8.927, 5.109], [4.768, 8.508, 9.776], [7.742, 5.279, 3.431], [0.368, 3.582, 7.282], [7.732, 7.273, 7.59], [1.676, 3.215, 10.113], [5.32, 5.826, 5.433]], "La": [[1.203, 8.491, 2.353], [8.058, 3.705, 6.443], [7.559, 6.39, 10.925], [5.089, 4.966, 8.794], [10.257, 1.022, 1.524], [7.107, 0.175, 7.781], [6.614, 10.776, 0.832], [8.52, 8.61, 2.811], [6.328, 2.068, 3.843], [4.838, 7.329, 2.296]], "N": [[4.724, 10.484, 5.509], [6.002, 9.545, 3.028], [1.761, 2.898, 3.536], [11.053, 2.226, 8.896], [1.047, 4.935, 5.819], [1.41, 4.692, 0.425], [9.57, 4.761, 10.592], [3.201, 8.791, 3.623], [9.336, 5.024, 4.654], [1.298, 4.763, 8.682], [3.751, 3.179, 10.07], [1.314, 7.734, 6.048], [9.055, 7.528, 9.17], [1.797, 2.188, 6.518], [2.766, 6.845, 1.396], [2.573, 0.565, 8.793], [6.686, 6.961, 4.165], [6.703, 5.583, 7.056], [0.795, 7.376, 8.67], [1.943, 10.691, 6.095], [0.319, 10.061, 0.699], [0.015, 7.166, 0.246], [0.58, 5.646, 3.095], [3.776, 5.296, 4.005]], "O": [[9.71, 4.64, 7.756], [9.628, 7.432, 6.487], [8.065, 2.185, 8.217], [3.481, 6.729, 9.045], [10.487, 8.095, 3.767], [8.571, 9.24, 0.502], [5.912, 1.675, 11.02], [10.113, 3.433, 2.147], [6.931, 8.984, 7.051], [10.438, 2.209, 5.24], [8.133, 9.663, 4.873], [6.205, 7.239, 9.112], [4.204, 2.263, 5.236], [5.156, 1.456, 7.877], [3.885, 3.537, 1.765], [2.795, 8.822, 10.432], [6.495, 4.205, 4.722], [10.835, 0.013, 3.748], [8.71, 6.296, 1.941], [6.921, 3.807, 2.148], [4.612, 7.708, 6.029], [2.373, 0.309, 3.119], [8.295, 0.652, 3.0], [7.62, 1.331, 5.697], [8.688, 1.365, 11.01], [4.847, 1.098, 2.405], [3.781, 5.011, 6.769], [7.008, 4.017, 10.134], [10.201, 10.679, 6.693], [5.651, 8.483, 0.394], [3.52, 0.265, 0.378], [0.209, 10.039, 9.029], [5.413, 5.606, 0.401], [1.37, 1.697, 0.474], [5.505, 10.35, 9.498]]}}, "structure_relaxed_by_dft": {"cubic_cell_side_angstrom": 11.087, "positions_angstrom": {"Hf": [[2.002, 6.643, 10.61], [1.882, 10.588, 10.545], [5.554, 3.626, 0.596], [10.858, 6.507, 4.97], [2.119, 6.221, 7.386], [2.848, 3.783, 5.204], [4.353, 1.26, 9.754], [0.029, 8.715, 7.217], [10.596, 5.317, 1.179], [2.89, 1.772, 1.868], [9.142, 0.296, 4.89], [0.677, 0.64, 7.846], [2.465, 5.055, 2.344], [10.42, 5.984, 9.141], [10.908, 3.777, 3.878], [4.301, 10.56, 3.545], [8.825, 2.938, 9.857], [1.168, 0.979, 4.67], [3.566, 0.879, 6.677], [2.988, 8.875, 5.589], [10.259, 8.868, 10.518], [6.225, 8.898, 5.133], [4.796, 8.496, 9.778], [7.737, 5.293, 3.432], [0.375, 3.604, 7.305], [7.749, 7.265, 7.607], [1.686, 3.226, 10.13], [5.304, 5.791, 5.425]], "La": [[1.207, 8.48, 2.373], [8.061, 3.701, 6.462], [7.538, 6.37, 10.929], [5.095, 4.971, 8.783], [10.251, 0.988, 1.519], [7.055, 0.187, 7.733], [6.617, 10.795, 0.829], [8.541, 8.659, 2.812], [6.332, 2.106, 3.781], [4.844, 7.391, 2.295]], "N": [[4.71, 10.435, 5.572], [5.992, 9.573, 3.055], [1.733, 2.846, 3.53], [11.051, 2.255, 8.928], [1.063, 4.911, 5.816], [1.425, 4.707, 0.438], [9.556, 4.782, 10.582], [3.227, 8.807, 3.627], [9.321, 4.998, 4.661], [1.326, 4.78, 8.685], [3.765, 3.19, 10.087], [1.343, 7.68, 5.986], [9.022, 7.505, 9.229], [1.755, 2.155, 6.499], [2.781, 6.856, 1.404], [2.568, 0.563, 8.793], [6.668, 6.968, 4.163], [6.712, 5.578, 7.049], [0.823, 7.424, 8.613], [1.88, 10.604, 6.146], [0.34, 10.035, 0.71], [0.043, 7.152, 0.194], [0.574, 5.63, 3.095], [3.777, 5.251, 4.016]], "O": [[9.728, 4.669, 7.752], [9.666, 7.469, 6.515], [8.078, 2.152, 8.222], [3.493, 6.758, 9.001], [10.469, 8.066, 3.771], [8.605, 9.313, 0.507], [5.906, 1.693, 11.021], [10.11, 3.426, 2.124], [6.953, 8.98, 7.066], [10.402, 2.167, 5.17], [8.121, 9.664, 4.889], [6.217, 7.235, 9.093], [4.165, 2.167, 5.198], [5.113, 1.485, 7.863], [3.868, 3.529, 1.775], [2.831, 8.819, 10.454], [6.507, 4.21, 4.725], [10.802, 11.036, 3.73], [8.711, 6.327, 1.949], [6.887, 3.876, 2.125], [4.605, 7.665, 6.042], [2.363, 0.289, 3.145], [8.271, 0.639, 2.983], [7.588, 1.37, 5.653], [8.679, 1.375, 11.022], [4.826, 1.107, 2.404], [3.793, 4.938, 6.753], [6.998, 4.012, 10.116], [10.174, 10.738, 6.689], [5.711, 8.477, 0.393], [3.522, 0.27, 0.377], [0.206, 10.048, 9.034], [5.339, 5.606, 0.3], [1.371, 1.684, 0.473], [5.506, 10.35, 9.486]]}}, "run_times": ["melt and quench on the learned potential PET-MAD-S 1.6 (with VASP's single points, to correct its pressure), 6 runs (97 to 102 atoms): 8,433 to 13,407 s each on 4 vCPUs (AMD EPYC).", "r²SCAN+rVV10 relaxation in VASP, 6 runs (97 to 102 atoms): 774 to 1,527 s each on 16 vCPUs (AMD EPYC, Intel Xeon).", "r²SCAN response to a field in VASP, 4 runs (97 to 102 atoms): 2,875 to 5,791 s each on 16 vCPUs (AMD EPYC, Intel Xeon).", "r²SCAN+rVV10 force constants in VASP, 4 runs (97 to 102 atoms): 816 to 2,062 s each on 16 vCPUs (AMD EPYC, Intel Xeon).", "r²SCAN+rVV10 elastic constants in VASP, 6 runs (97 to 102 atoms): 1,285 to 3,997 s each on 16 vCPUs (AMD EPYC, Intel Xeon).", "HSE06 levels in VASP, 4 runs (97 to 102 atoms): 435 to 543 s each on 16 vCPUs (AMD EPYC).", "r²SCAN optical spectrum in VASP, 4 runs (97 to 102 atoms): 816 to 1,554 s each on 16 vCPUs (AMD EPYC, Intel Xeon).", "a step, with no result: 4,953 s on 16 vCPUs (AMD EPYC)."]}